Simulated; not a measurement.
{"formula": "LaNiZn2Ga", "space_group": "P4/mmm", "property": "Bader charges", "method": {"name": "r²SCAN, with Bader's analysis of the density", "program": "our DFT code", "known_error": "In our tests on over 100 crystals, our DFT code's and VASP's mean charges of an element differed by 0.01 e in the median, and by about 0.3 e at most, in perchlorates, where our DFT code's match a calculation with all the electrons."}, "notes": ["A Bader charge is not an oxidation state: in a salt it's usually smaller, and in an alloy it also counts how the atoms share the space.", "Our own script averages the atoms' charges, and gives any maximum of the density on a bond between two like atoms of a non-metal or metalloid to those atoms.", "Electrons between the atoms, as in an electride, count as an atom's unless the density has a maximum there."], "values": {"mean_charges_e": {"La": 1.31, "Ni": -0.65, "Zn": -0.19, "Ga": -0.29}, "mean_basin_volumes_Å3": {"La": 24.2, "Ni": 14.7, "Zn": 18.3, "Ga": 20.4}}, "structure": {"cell": {"a": 4.597, "c": 4.533}, "sites": [["La", "1a", 0, 0, 0], ["Ni", "1d", 0.5, 0.5, 0.5], ["Zn", "2e", 0, 0.5, 0.5], ["Ga", "1c", 0.5, 0.5, 0]], "relaxed_in": "r²SCAN", "starting_structure": "a calculated one from the Alexandria database"}, "ground_state": {"method": "r²SCAN", "program": "our DFT code", "energy_above_hull_meV_per_atom": 91, "magnetic_order": "none"}, "run_times": {"this_property": ["Our DFT code, r²SCAN single point with Bader charges (5 atoms, 896 k-points): 22 s on 4 vCPUs (Intel Xeon)."]}}